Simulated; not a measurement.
{"formula": "Y6N3SeS2", "space_group": "C2/m", "property": "plasma frequency and Fermi velocity", "method": {"name": "r²SCAN", "program": "The DFT code and BoltzTraP2 26.3.1", "known_error": "In our tests on 28 metals, its plasma frequencies missed the measured ones by 13% in the median and were mostly too high, most of all in the magnets Fe and FeSn, at 1.7 and 2.6 times the measured."}, "notes": ["BoltzTraP2 interpolated the bands from 5330 irreducible k-points. The sums over the Fermi surface are at 300 K, without spin–orbit coupling. The plasma frequency is Drude's, unscreened. All electrons are taken to have one mean free path λ, which isn't calculated. Correlations that make electrons heavier are left out."], "structure": {"cell": {"a": 16.427, "b": 3.641, "c": 7.584, "beta": 106.55}, "sites": [["Y", "4i", 0.1584, 0, 0.1055], ["Y", "4i", 0.1781, 0, 0.5612], ["Y", "4i", 0.49, 0, 0.7794], ["N", "2a", 0, 0, 0], ["N", "4i", 0.3329, 0, 0.6683], ["Se", "2c", 0, 0, 0.5], ["S", "4i", 0.3334, 0, 0.1672]], "relaxed_in": "r²SCAN", "starting_structure": "a calculated one from the Alexandria database"}, "values": {"plasma_frequency_eV": 3.91, "rms_fermi_velocity_1e5_m_per_s": 5.67, "resistivity_times_mean_free_path_1e-16_ohm_m2": 19.2, "lowest_plasma_frequency_eV": 3.29, "highest_plasma_frequency_eV": 4.25, "resistivity_times_mean_free_path_along_best_axis_1e-16_ohm_m2": 16.9, "resistivity_times_mean_free_path_along_worst_axis_1e-16_ohm_m2": 25.9}, "ground_state": {"method": "r²SCAN", "program": "dft", "energy_above_hull_meV_per_atom": 31, "magnetic_order": "none"}, "notes_on_the_results": {"notes": ["The plasma frequency is 4.25 eV at 21° from [101], 4.12 along b and 3.29 at 21° from [10−1], with a root mean square of 3.91. On their own k-mesh, these sums have 0.33 states per eV and atom at the Fermi level.", "The resistivity times λ is 16.9 × 10⁻¹⁶ Ω m² at 21° from [101], 17.1 along b and 25.9 at 21° from [10−1], with a harmonic mean of 19.2."]}, "run_times": {"this_property": ["r²SCAN single point with band energies, 11 runs (12 atoms, 240 k-points): from 12 s (bands at 112 k-points) to 45 s (bands at 1,777 k-points) on 16 vCPUs (AMD EPYC), summing to 4.4 min.", "BoltzTraP2, band interpolation and Boltzmann transport, 4 runs (12 atoms, 3 bands): from 3 s (112 irreducible k-points) to 15 s (1,897 irreducible k-points) on 4 vCPUs (Intel Xeon), summing to 27 s.", "BoltzTraP2, band interpolation and Boltzmann transport (12 atoms, 3 bands, 5,330 irreducible k-points): 87 s on 32 vCPUs (AMD EPYC).", "Together these used 2.0 vCPU-hours."]}}